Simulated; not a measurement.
{"formula": "Pd3Au2Zn2", "space_group": "C2/m", "property": "electric field gradients and quadrupole couplings", "method": {"name": "r²SCAN", "program": "our DFT code", "known_error": "These runs use's own PAW data, which differ from the ground state's."}, "notes": ["The gradients are for atoms at rest. Vzz is the tensor's principal value of largest size. A coupling is the size of eQVzz/h, for the isotope's tabulated quadrupole moment Q (Stone, IAEA, INDC(NDS)-0833, 2021). A site's number counts its element's sites in the structure's order.", "Spin–orbit coupling is left out, which can move the gradients at and beside Au. In our tests it moved some heavy elements' by next to nothing, and Bi's in Bi₂Se₃ by over half."], "caution": "Some of these results are doubtful; see the notes after them.", "values": {"sites": {"Pd1": {"Vzz_1e21_V_per_m2": -5.27, "asymmetry": 0.77, "isotope": "105Pd", "quadrupole_coupling_size_MHz": 84.1, "highest_NQR_line_MHz": 23.1}, "Pd2": {"Vzz_1e21_V_per_m2": -2.3, "asymmetry": 0.16, "isotope": "105Pd", "quadrupole_coupling_size_MHz": 36.8, "highest_NQR_line_MHz": 11.0}, "Au": {"Vzz_1e21_V_per_m2": 11.7, "asymmetry": 0.13, "Vzz_axis": "at 59° to its shortest bond (to Zn)", "isotope": "197Au", "quadrupole_coupling_size_MHz": 154, "highest_NQR_line_MHz": 77.4}, "Zn": {"Vzz_1e21_V_per_m2": 2.34, "asymmetry": 0.12, "isotope": "67Zn", "quadrupole_coupling_size_MHz": 6.9, "highest_NQR_line_MHz": 2.06}}}, "structure": {"cell": {"a": 8.67, "b": 3.929, "c": 6.441, "beta": 102.64}, "sites": [["Pd", "2a", 0, 0, 0], ["Pd", "4i", 0.137, 0, 0.4296], ["Au", "4i", 0.4077, 0, 0.2622], ["Zn", "4i", 0.3013, 0, 0.8313]], "relaxed_in": "r²SCAN", "starting_structure": "a calculated one from the Alexandria database"}, "ground_state": {"method": "r²SCAN", "program": "our DFT code", "energy_above_hull_meV_per_atom": 63, "magnetic_order": "none"}, "notes_on_the_results": {"notes": ["By Löwdin's projections in our DFT code, Au's d orbitals hold 9.76 electrons, and dxy + dx²−y² − (dxz + dyz)/2 − dz² is −0.01, with z along the axis of Vzz. These counts move charge from anions to cations, so they compare only between sites with like neighbours, and to about 0.03 electron. A positive imbalance makes Vzz more positive, but uneven p orbitals, which aren't counted, often outweigh it.", "The gradient at Pd1 and Pd2 is what is left of large parts that cancel. In our repeats of gradients over 0.3 × 10²¹ V/m² that passed our other checks, our DFT code's and VASP's sizes differed by over a quarter at 3 of 36 sites of Pd.", "The gradient at Au is less sure than the known error says. Those of linear gold(I) were 11 to 38% too small, and those of square-planar gold(III) up to 1.9 mm/s off, most of all where the measured one is near zero.", "At Pd1, Pd2 and Zn, a coarser mesh of k-points may change the gradient by up to a quarter, or by 0.04 × 10²¹ V/m² where it is small."]}, "run_times": {"this_property": ["Our DFT code, r²SCAN single point with electric field gradients (7 atoms, 3,750 k-points): 64 s on 16 vCPUs (Intel Xeon).", "Our DFT code, r²SCAN single point with electric field gradients on a coarser k-mesh as a check (7 atoms, 1,728 k-points): 64 s on 4 vCPUs (Intel Xeon).", "Our DFT code, r²SCAN single point (7 atoms, 810 k-points): 44 s on 4 vCPUs (AMD EPYC).", "Together these used 24 vCPU-minutes."]}}